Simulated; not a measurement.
{"material": "amorphous Si₈₂Al₁₀P₈ oxide", "nominal_atomic_percent": {"Al": 3.34, "O": 66.56, "P": 2.68, "Si": 27.42}, "how_its_cells_were_made": "The learned potential PET-MAD-S 1.6 cooled 6 melts of about 100 atoms (starting temperature 4100 to 4500 K) at 91 to 99 K/ps, with its pressure corrected to DFT's, to 45% of their starting temperature, and then to 300 K in a few ps. VASP, in r²SCAN+rVV10 without spin, then relaxed each glass's atoms and volume at 0 K. Springs kept the hot anions from pairing. So fast a quench leaves more disorder than a real glass has, and the composition may really crystallise or unmix.", "cell": "Number 6 of 6. One cell's values scatter about the glass's.", "atoms_in_the_cell": {"Al": 3, "O": 66, "P": 3, "Si": 27}, "structure": {"method": "A learned potential's quench, last relaxed in r²SCAN+rVV10 by our DFT code.", "cubic_cell_side_angstrom": 11.174, "positions_angstrom": {"Al": [[6.12, 2.94, 7.22], [0.41, 0.46, 7.66], [1.94, 6.14, 9.43]], "O": [[9.29, 2.3, 11.11], [4.96, 7.39, 6.9], [3.72, 9.05, 0.22], [0.91, 5.8, 10.68], [10.57, 0.28, 0.86], [9.06, 1.18, 4.67], [5.02, 8.42, 4.45], [10.89, 10.93, 3.73], [4.08, 1.95, 4.26], [8.73, 9.14, 0.96], [4.63, 6.72, 2.49], [5.46, 9.94, 10.09], [10.49, 7.08, 1.2], [6.83, 6.1, 3.83], [9.77, 4.78, 0.4], [7.98, 8.42, 3.3], [9.65, 10.2, 5.83], [8.48, 6.04, 7.97], [7.76, 3.48, 7.39], [9.03, 7.38, 10.19], [10.67, 2.6, 2.19], [0.76, 4.89, 1.94], [7.64, 10.6, 7.47], [2.4, 8.16, 6.57], [3.19, 9.07, 2.86], [9.66, 4.0, 9.09], [4.39, 7.44, 9.44], [7.4, 4.0, 10.5], [3.21, 9.52, 8.59], [7.23, 7.96, 5.72], [7.81, 11.01, 2.67], [5.61, 3.56, 5.71], [6.85, 7.82, 8.72], [10.02, 0.02, 8.28], [1.18, 8.97, 4.43], [6.91, 10.97, 5.06], [6.69, 2.08, 3.75], [3.15, 2.12, 1.82], [1.62, 11.0, 10.71], [0.5, 6.56, 5.56], [10.06, 4.68, 6.57], [5.46, 9.86, 6.62], [5.57, 2.63, 0.72], [4.76, 4.65, 10.61], [10.92, 9.15, 10.78], [5.95, 1.15, 6.97], [1.46, 1.42, 8.61], [0.05, 0.95, 5.99], [4.9, 3.03, 8.46], [1.62, 2.9, 3.68], [4.75, 0.25, 1.08], [1.02, 9.67, 1.8], [10.73, 4.45, 4.13], [5.06, 4.19, 3.28], [9.25, 8.6, 7.89], [9.23, 6.54, 4.78], [1.51, 7.7, 8.8], [3.0, 5.02, 8.73], [2.82, 6.92, 4.35], [1.01, 9.92, 7.59], [6.45, 5.16, 1.38], [5.64, 5.41, 8.35], [6.18, 9.28, 1.51], [0.79, 2.29, 11.05], [2.28, 0.24, 3.51], [3.37, 1.77, 10.48]], "P": [[6.49, 11.01, 6.55], [1.98, 8.84, 7.89], [10.3, 0.22, 4.99]], "Si": [[5.68, 8.38, 5.89], [4.48, 4.44, 9.02], [10.41, 5.55, 5.26], [7.84, 7.24, 4.38], [5.08, 9.96, 0.56], [8.43, 7.45, 8.69], [7.69, 9.47, 2.13], [4.16, 8.99, 9.83], [0.47, 10.32, 0.46], [4.22, 1.73, 0.69], [3.9, 7.78, 3.47], [9.01, 3.78, 10.55], [5.53, 6.98, 8.35], [7.63, 0.8, 3.95], [2.75, 1.78, 3.35], [9.79, 8.17, 0.21], [6.06, 4.09, 0.22], [11.09, 5.63, 0.76], [10.63, 1.88, 0.73], [5.74, 5.56, 2.77], [1.78, 9.89, 3.2], [9.21, 10.14, 7.43], [0.39, 3.7, 2.98], [5.36, 2.95, 4.29], [1.82, 1.36, 10.17], [1.64, 7.62, 5.18], [8.93, 4.49, 7.72]]}}, "density": {"method": "The volume that VASP's r²SCAN+rVV10 gave after the learned potential's quench.", "known_error": "It was 4% from the measured density (root mean square) in 45 oxide glasses and dense films.", "g_per_cm3": 2.37}, "thermal_conductivity": {"method": "Calculated by the harmonic theory of Allen and Feldman, in r²SCAN+rVV10 without spin, by our plane-wave PAW DFT code. That relaxed the cell's atoms again at its volume, to 0.003 eV/Å, and found its force constants by perturbation theory, at 500 eV and Γ. They were interpolated to 4×4×4 wavevectors, with the long-ranged forces of the Born charges. A mode's diffusivity sums its couplings to the others by the heat flux, and we gave that sum's delta function a Gaussian's standard deviation of 1.5 meV, which is four spacings of the lower half of the modes. The modes have Bose–Einstein statistics, and the structure is frozen at every temperature. Anharmonicity, the long free paths of sound waves, any electrons' heat and a film's interfaces are left out.", "known_error": "It usually reads low, and it failed its check on films. For about 55 bulk oxide glasses at room temperature, it gave a median 0.8 of the measured value, and 0.65 to 1.1 for eight in ten. About a quarter of those were measured as diffusivities, which we multiplied by our own heat capacities. For 19 oxide and nitride films the median was 0.8 too, but that range was 0.5 to 1.6, and it predicted the changes between one laboratory's films no better than assuming none. In–Zn and In–Ga–Zn oxides read 0.45 to 0.75, and no oxide of Hf or Zr could be checked. Other temperatures are nearly unchecked, and the cold values can be much lower still, as Si₃N₄'s was at 100 K.", "at_300_k_w_per_m_k": 0.982, "along_x_y_and_z_at_300_k_w_per_m_k": [1.03, 0.956, 0.957], "by_temperature_w_per_m_k": {"100 K": 0.496, "150 K": 0.687, "200 K": 0.819, "250 K": 0.912, "300 K": 0.982, "400 K": 1.08, "500 K": 1.14, "600 K": 1.18}}, "dielectric_response": {"method": "Perturbation theory in r²SCAN+rVV10 by our DFT code, on a shifted 2×2×2 mesh, with the ions' part from the harmonic modes at Γ. One soft mode can dominate that part in a cell.", "known_error": "These weren't themselves checked against measurements. In 356 oxide cells both constants were a median 2% above those of a method in VASP, whose static constant erred by about 25% against measured oxides. That one was 1.6 to 1.8 times too high for five of nine films with much La or Zr, and only 0.4 to 0.6 of the four highest measured constants, those of Nb₂O₅, SrTa₂O₆, LaLuO₃ and a bismuth borate.", "electronic_dielectric_constant": 2.23, "static_dielectric_constant": 4.66, "mean_born_charges_e": {"Al": 2.72, "O": -1.6, "P": 3.46, "Si": 3.23}}, "run_times": ["r²SCAN+rVV10 relaxation, perturbation theory with a field and Allen–Feldman sums in our DFT code (99 atoms): 355 s on 16 vCPUs (AMD EPYC)."]}